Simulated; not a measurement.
{"material": "amorphous Hf₄₇Zr₂₇Mg₁₆La₁₀ oxide", "family": "amorphous high-κ oxides", "design": {"base": "Hf", "second": "La", "second_percent": 10, "third": "Mg", "third_percent": 16, "fourth": "Zr", "fourth_percent": 27, "nitrogen": 0}, "nominal_atomic_percent": {"Hf": 16.85, "La": 3.58, "Mg": 5.73, "O": 64.16, "Zr": 9.68}, "method": "The learned potential PET-MAD-S 1.6 cooled 6 melts of about 101 atoms (starting temperature 4200 to 4500 K) at 92 to 99 K/ps, with its pressure corrected to DFT's, to 45% of their starting temperature, and then to 300 K in a few ps. r²SCAN+rVV10 then relaxed each glass's atoms and volume at 0 K. Springs kept the hot anions from pairing. So fast a quench leaves more disorder than a real glass has, and the composition may really crystallise or unmix. VASP then calculated the cells in r²SCAN+rVV10 at one k-point, without spin. A cell counts as relaxed if no force is over 0.15 eV/Å. A learned potential proposes how the ions follow a strain or a field, and directions in which it slides are pinned. That can leave one cell's modulus a fifth too high. The moduli are Voigt's averages, an upper bound. Neighbours are counted within 1.32 times the cation's usual distance to its three nearest anions, and their means are over the cations. The mean bond length averages each kind of bond's median. The formation energy is from the elements' crystals and molecules, whose runs had their own cutoff and k-meshes, with no correction. The electrons' responses are plain r²SCAN's. The spectrum is of independent electrons on a finer mesh, with the empty bands raised by HSE06's shift. Tauc's line is fitted where α is 30,000 to 200,000 per cm, and no gap is given where it ends well below the cells' lowest transitions. The index is at 633 nm, from ε∞ in a finite field, with that spectrum's dispersion.", "check_against_measurements": {"summary": "Against measurements on dense films and bulk glasses of oxides and oxynitrides, this method's mean error, and its root-mean-square error in a change, were: density 1% low and 5% (45 cases); Young's modulus 18% low and 21% (29 cases); index 1% high and 3% (34 cases); dielectric constant κ 3% low and 37% (76 cases); Tauc gap 13% low and 23% (31 cases, and 1 with no value). Over amorphous materials of all sorts, they were 1% high and 2% for 50 bond lengths, and 1% high and 13% for 53 coordination numbers. No formation energy or thermal conductivity was compared.", "properties": {"density": {"bar": "met", "least_change_taken_as_resolved": "12%"}, "Young's modulus": {"bar": "missed, with an error in a change of 21% (23% among films), against a bar of 11% and 64% for predicting no change", "least_change_taken_as_resolved": "26%"}, "refractive index": {"bar": "missed, with an error in a change of 4.1% among films, against a bar of 3.5% and 19% for predicting no change", "least_change_taken_as_resolved": "7%"}, "dielectric constant κ": {"bar": "missed, with an error in a change of 37% (45% among films), against a bar of 15% and 90% for predicting no change", "least_change_taken_as_resolved": "57%"}, "Tauc gap": {"bar": "missed, with an error in a change of 23%, against a bar of 9% and 39% for predicting no change", "least_change_taken_as_resolved": "26%"}, "mean bond length": {"bar": "missed, with an error in a change of 2.7% among films, against a bar of 2% and 22% for predicting no change", "least_change_taken_as_resolved": "4%"}, "mean coordination number": {"bar": "missed, with an error in a change of 13% (15% among films), against a bar of 10% and 69% for predicting no change", "least_change_taken_as_resolved": "17%"}}}, "density_g_per_cm3": {"mean": 7.2, "standard_error": 0.029, "cells": 6}, "youngs_modulus_gpa": {"mean": 131.501, "standard_error": 3.777, "cells": 6}, "refractive_index": {"mean": 2.059, "standard_error": 0.009, "cells": 4}, "static_dielectric_constant": {"mean": 19.856, "standard_error": 0.629, "cells": 4}, "tauc_gap_ev": {"mean": 5.343, "standard_error": 0.039, "cells": 4}, "mean_coordination": {"mean": 6.257, "standard_error": 0.066, "cells": 6}, "mean_bond_length_angstrom": {"mean": 2.153, "standard_error": 0.006, "cells": 6}, "formation_energy_ev_per_atom": {"mean": -3.614, "standard_error": 0.005, "cells": 6}, "reuss_lower_bound_on_youngs_modulus_gpa": 116.108, "neighbours": {"Hf": {"O": {"number": 6.265, "median_distance_angstrom": 2.103}}, "La": {"O": {"number": 7.5, "median_distance_angstrom": 2.505}}, "Mg": {"O": {"number": 5.114, "median_distance_angstrom": 2.044}}, "O": {"Hf": {"number": 1.638, "median_distance_angstrom": 2.103}, "La": {"number": 0.423, "median_distance_angstrom": 2.505}, "Mg": {"number": 0.459, "median_distance_angstrom": 2.044}, "Zr": {"number": 0.977, "median_distance_angstrom": 2.135}}, "Zr": {"O": {"number": 6.458, "median_distance_angstrom": 2.135}}}, "spectrum": {"note": "Near and below the gap it includes the defect states that so fast a quench leaves.", "photon_energy_ev": [4.3, 4.8, 5.3, 5.8, 6.3, 6.8, 7.3, 7.8, 8.3], "epsilon_2": [0.0, 0.0, 0.012, 0.331, 1.28, 2.684, 3.994, 4.892, 5.259]}, "notes_on_the_results": {"remarks": ["HSE06's highest filled and lowest empty levels at Γ, which may be a defect's, lie 5.11, 5.36, 5.15, 5.36 eV apart in the cells. It puts the six levels on each side of the gap 1.13 eV further apart, on average, than r²SCAN does.", "Tauc's line is fitted to the cells' mean r²SCAN spectrum of independent electrons, raised by that much, where α is 30,000 to 200,000 cm⁻¹. α first reaches 10,000 cm⁻¹ at 5.50 eV and 100,000 cm⁻¹ at 6.15 eV.", "The cells' own indices are 2.054, 2.075, 2.036, 2.070, and those cells' mean density is 7.213 g/cm³."]}, "run_times": ["melt and quench on the learned potential PET-MAD-S 1.6 (with VASP's single points, to correct its pressure), 6 runs (98 to 103 atoms): 6,866 to 9,619 s each on 4 vCPUs (AMD EPYC).", "r²SCAN+rVV10 relaxation in VASP, 6 runs (98 to 103 atoms): 405 to 6,585 s each on 16 vCPUs (AMD EPYC, Intel Xeon).", "r²SCAN response to a field in VASP, 4 runs (98 to 103 atoms): 1,677 to 3,798 s each on 16 vCPUs (AMD EPYC, Intel Xeon).", "r²SCAN+rVV10 force constants in VASP, 4 runs (98 to 103 atoms): 494 to 1,616 s each on 16 vCPUs (AMD EPYC, Intel Xeon).", "r²SCAN+rVV10 elastic constants in VASP, 6 runs (98 to 103 atoms): 1,214 to 2,969 s each on 16 vCPUs (AMD EPYC, Intel Xeon).", "HSE06 levels in VASP, 4 runs (98 to 103 atoms): 330 to 475 s each on 16 vCPUs (AMD EPYC, Intel Xeon).", "r²SCAN optical spectrum in VASP, 4 runs (98 to 103 atoms): 862 to 1,128 s each on 16 vCPUs (AMD EPYC, Intel Xeon).", "r²SCAN response to a field in VASP (again, by damped steps, as the Born charges had missed their sum rule) (98 atoms): 1,475 s on 16 vCPUs (Intel Xeon)."]}